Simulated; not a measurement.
{"formula": "MgHf2ZrN4", "space_group": "Imma", "property": "orbital make-up of the electronic states", "method": {"name": "r²SCAN, with Löwdin's projections of the states", "program": "our DFT code", "known_error": "In our tests on 61 crystals, our DFT code and VASP agreed within 0.05 eV on a centre and 1 point on a share nine times in ten, but another choice of orbitals often changes a share by 10 to 60% of itself, and typically moves a centre by 0.1 eV, or by 0.3 for an early metal's d and 0.7 for a metal's p."}, "notes": ["Our DFT code projects the states on free atoms' orbitals, made orthogonal by Löwdin's method, and our own script averages over energy, so counts and shares are approximate.", "A shell's centre is the mean energy of the middle 80% of its filled states, over all its element's atoms, and its marks are the means around their 10% and 90% points. Its count includes its share of the bonds, so a formally empty shell has one too.", "What a shell has below the lowest energy that is counted, as in the 2s bands of N, O and F, is left out, so its count can be short.", "Energies are from the Fermi level, and states are counted down to −12 eV. A shell may have gaps between its marks, so its centre is a mean and needn't be a level. Weight in a distant band can pull a mark far out, and the centre too.", "Densities of states are of both spins, and are converged to about 5%, except beside narrow peaks and in dips. Those at the Fermi level are averaged over about 0.1 eV, so beside a steep edge they take in its tail.", "The rest of the states lies in shells that aren't named, such as most elements' outer s, or in no orbital, as between the atoms. Most metals' empty p shells aren't projected on, so their neighbours' counts and shares take in part of that weight.", "These states are calculated without spin–orbit coupling, which would split Hf 5d."], "values": {"filled_shells": {"Hf 5d": {"electrons_per_atom": 2.3, "centre_eV": -4.93, "lower_mark_eV": -7.2, "upper_mark_eV": -0.9}, "Zr 4d": {"electrons_per_atom": 2.4, "centre_eV": -4.39, "lower_mark_eV": -7.1, "upper_mark_eV": -0.5}, "N 2p": {"electrons_per_atom": 4.3, "centre_eV": -5.11, "lower_mark_eV": -7.0, "upper_mark_eV": -3.5}}, "states_at_the_fermi_level_per_eV_per_atom": 0.21, "mean_states_per_eV_per_atom_in_ranges_from_the_fermi_level": {"−1.5 to 0 eV": 0.14, "−0.3 to 0 eV": 0.2, "0 to 0.3 eV": 0.22, "0 to 1.5 eV": 0.27}, "shares_at_the_fermi_level_percent": {"Hf 5d": 41, "Zr 4d": 34, "N 2p": 21, "the rest": 4}, "states_at_the_fermi_level_per_eV_per_atom_of_its_element": {"Hf 5d": 0.34, "Zr 4d": 0.56, "N 2p": 0.088}}, "structure": {"cell": {"a": 6.381, "b": 6.386, "c": 9.01}, "sites": [["Mg", "4a", 0, 0, 0], ["Hf", "4b", 0, 0, 0.5], ["Hf", "4c", 0.25, 0.25, 0.25], ["Zr", "4d", 0.25, 0.25, 0.75], ["N", "8h", 0, 0.0053, 0.2492], ["N", "8i", 0.246, 0.25, 0.4978]], "relaxed_in": "r²SCAN", "starting_structure": "a calculated one from the Alexandria database"}, "ground_state": {"method": "r²SCAN", "program": "our DFT code", "energy_above_hull_meV_per_atom": 31, "magnetic_order": "none"}, "notes_on_the_results": {"notes": ["Within 1.5 eV of the Fermi level the density of states, per eV and atom and averaged over about 0.1 eV, is highest (0.36) at the upper end of that range. Within 1.5 eV of the Fermi level it is lowest (0.077) at the lower end of that range."]}, "run_times": {"this_property": ["Our DFT code, r²SCAN single point with density of states (16 atoms, 8×8×8 k-mesh, 15×15×15 k-mesh for the density of states): 67 s on 16 vCPUs (AMD EPYC)."]}}